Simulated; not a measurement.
{"formula": "Li2FeO3", "space_group": "C2", "property": "magnetic ground state among collinear orders", "method": {"name": "r²SCAN+U (U = 2.5 eV on Fe)", "program": "dft", "known_error": "On oxides and halides with a U in our tests, it told rightly whether a magnet has a net moment or is an antiferromagnet in 158 of 184, missed measured ordered moments by 0.3 μB on average, and gave an order to 10 of 11 that really have none. Its competing phases and elements may have used any of our builds. Put on one zero, their energies agreed within 0.13 meV per atom in nine of ten, but about one magnetic run in fifty ended in another state."}, "notes": ["The moments are spins alone, and a site's is that within a sphere whose radius is about 0.4 of its atom's shortest bond.", "A label such as Fe1 counts that element's sites, in the structure's order.", "In our tests on oxides, the gap in r²SCAN with a U missed measured ones by 0.5 eV on average, and was about as often too wide as too narrow."], "caution": "Some of these results are doubtful; see the notes after them.", "structure": {"cell": {"a": 5.009, "b": 8.672, "c": 5.01, "beta": 109.6}, "sites": [["Li", "2a", 0, 0, 0], ["Li", "2a", 0, 0.3179, 0], ["Li", "2a", 0, 0.6439, 0], ["Li", "2b", 0, 0.4848, 0.5], ["Fe", "2b", 0, 0.1524, 0.5], ["Fe", "2b", 0, 0.8191, 0.5], ["O", "4c", 0.22, 0.9945, 0.7313], ["O", "4c", 0.2322, 0.1579, 0.2771], ["O", "4c", 0.2382, 0.3011, 0.7287]], "relaxed_in": "r²SCAN+U (U = 2.5 eV on Fe)", "starting_structure": "a calculated one from the Materials Project"}, "values": {"magnetic_order": "antiferromagnetic", "kind_of_order_is_decided_in_this_method": true, "net_moment_μB_per_formula_unit": 0.0, "site_moments_μB": {"Fe1": [2.75, -2.75], "Fe2": [3.95, -3.95], "O1": [0.11, -0.11], "O2": [0.1, -0.1], "O3": [0.11, -0.11]}, "list_of_orders": [{"order": "the ground state's order (spins opposed in all of the Fe1–Fe2 pairs at 2.89 Å and none at 5.02 Å)", "energy_meV_per_magnetic_atom": -7.8}, {"order": "spins opposed in 2/3 of the Fe1–Fe2 pairs at 2.89 Å and all at 5.02 Å", "energy_meV_per_magnetic_atom": -6.2}, {"order": "spins opposed in all of the Fe1–Fe2 pairs at 2.89 Å and all at 5.02 Å", "energy_meV_per_magnetic_atom": -3.3}, {"order": "spins opposed in 2/3 of the Fe1–Fe2 pairs at 2.89 Å and none at 5.02 Å", "energy_meV_per_magnetic_atom": -2.8}, {"order": "parallel spins", "energy_meV_per_magnetic_atom": 0}]}, "ground_state": {"method": "r²SCAN+U", "program": "dft", "energy_above_hull_meV_per_atom": 0}, "notes_on_the_results": {"notes": ["By their coarse meshes of k-points, the list's energies can be several meV off.", "Spins are opposed in all of the Fe1–Fe2 pairs at 2.89 Å.", "This is the lowest state found from 18 collinear starts. The list's distances and energies, per Fe, are from rougher runs with fewer k-points, on the structure relaxed from parallel spins. With the two compared states relaxed and with the full k-points, this state lies 8.6 meV per Fe below parallel spins. The list leaves out further states, from −2.6 up."]}}